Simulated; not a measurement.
{"formula": "Ba2MnNbO6", "space_group": "I4/mmm", "property": "band gap and magnetic moments under pressure", "method": {"name": "r²SCAN+U (U = 1.7 eV on Mn), from cells of slightly less and more volume with the shape and atoms relaxed, at 0 K", "program": "dft", "known_error": "In our tests of r²SCAN on nine mostly stiff crystals without moments, the gap's dE/d ln V was on average 1.0 eV from the measured one and its dE/dP 7 meV per GPa, though a soft crystal's error per GPa can be many times that, and those tests say nothing of a magnet's slopes."}, "notes": ["The remaining notes are on the crystal's structure and ground state.", "In our tests on oxides, the gap in r²SCAN with a U missed measured ones by 0.5 eV on average, and was about as often too wide as too narrow.", "r²SCAN+U can choose the wrong magnetic order, or give one to a crystal that really has none."], "structure": {"cell": {"a": 5.6, "c": 8.588}, "sites": [["Ba", "4d", 0, 0.5, 0.25], ["Mn", "2a", 0, 0, 0], ["Nb", "2b", 0, 0, 0.5], ["O", "4e", 0, 0, 0.2709], ["O", "8h", 0.2458, 0.2458, 0]], "relaxed_in": "r²SCAN+U (U = 1.7 eV on Mn)", "starting_structure": "a calculated one from the Materials Project"}, "values": {"gap_slope_with_pressure_meV_per_GPa": -27.8, "gap_slope_with_log_volume_eV": 3.84, "least_direct_gap_slope_with_log_volume_eV": 3.15, "log_moment_slope_with_log_volume": 0.21, "hydrostatic_bulk_modulus_GPa": 138}, "ground_state": {"method": "r²SCAN+U", "program": "dft", "energy_above_hull_meV_per_atom": 1, "band_gap_eV": 0.98, "magnetic_order": "antiferromagnetic"}, "notes_on_the_results": {"notes": ["With 2% less and more volume (steps of 0.02 in ln V), and the shape and atoms relaxed, in the same magnetic order, the pressure changes by +2.94 and −2.59 GPa, which is a bulk modulus of 138 GPa. Each 1% of volume changes a by 0.20% and c by 0.59%.", "The r²SCAN+U gap changes by −80 meV when squeezed and by +74 meV when stretched, so dE/d ln V is 3.84 eV and dE/dP is −27.8 meV per GPa.", "The least direct gap changes by −66 meV when squeezed and by +60 meV when stretched, so its dE/d ln V is 3.15 eV and its dE/dP is −22.8 meV per GPa.", "The integral of the spin density's size, which is 0.42 μB per atom, changes by −0.42% when squeezed and by +0.42% when stretched, so d ln m/d ln V is 0.21."]}, "run_times": {"this_property": ["r²SCAN+U relaxation in a fixed cell, 6 runs (20 atoms, 150 k-points, spin-polarised): from 29 s (2 steps) to 44 s (4 steps) on 16 vCPUs (AMD EPYC), summing to 3.5 min.", "r²SCAN+U single point with band energies, 3 runs (20 atoms, 150 k-points, bands at 42 k-points, spin-polarised): 19 to 23 s each on 16 vCPUs (AMD EPYC), summing to 64 s.", "Together these used 74 vCPU-minutes."]}}